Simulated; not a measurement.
{"formula": "MgV8O20", "space_group": "Pm", "property": "a calculation that gave no result", "of": {"calculation": "the phonons' Boltzmann equation", "settings": {"functional": "r2SCAN+U", "temperature": 300, "grain": 100}}, "method": {"name": "the phonons' Boltzmann equation, for the crystal as relaxed in r²SCAN+U+rVV10 (U = 1 eV on V)", "program": "dft"}, "notes": ["The remaining notes are on the crystal's structure and ground state.", "r²SCAN+U+rVV10 can choose the wrong magnetic order, or give one to a crystal that really has none.", "A U can give moments to a compound with one d electron that really has none, as it does the metal SrVO₃, and VO₂, whose ions really pair."], "caution": "Some of these results are doubtful; see the notes after them.", "structure": {"cell": {"a": 9.811, "b": 3.564, "c": 10.162, "beta": 89.81}, "sites": [["Mg", "1a", -0.0003, 0, 0.0032], ["V", "1a", 0.0807, 0, 0.3972], ["V", "1a", 0.272, 0, 0.7559], ["V", "1a", 0.5815, 0, 0.6663], ["V", "1a", 0.7776, 0, 0.2873], ["V", "1b", 0.0189, 0.5, 0.7592], ["V", "1b", 0.2131, 0.5, 0.1915], ["V", "1b", 0.5223, 0.5, 0.2603], ["V", "1b", 0.7178, 0.5, 0.8741], ["O", "1a", 0.0733, 0, 0.8171], ["O", "1a", 0.1445, 0, 0.5403], ["O", "1a", 0.2166, 0, 0.2552], ["O", "1a", 0.3526, 0, 0.8894], ["O", "1a", 0.4058, 0, 0.6348], ["O", "1a", 0.5857, 0, 0.2395], ["O", "1a", 0.6537, 0, 0.5278], ["O", "1a", 0.716, 0, 0.8148], ["O", "1a", 0.872, 0, 0.1551], ["O", "1a", 0.9005, 0, 0.4138], ["O", "1b", 0.0867, 0.5, 0.3418], ["O", "1b", 0.1113, 0.5, 0.0584], ["O", "1b", 0.2198, 0.5, 0.7297], ["O", "1b", 0.3925, 0.5, 0.1448], ["O", "1b", 0.441, 0.5, 0.3945], ["O", "1b", 0.5867, 0.5, 0.7277], ["O", "1b", 0.6436, 0.5, 0.0118], ["O", "1b", 0.7287, 0.5, 0.3062], ["O", "1b", 0.8964, 0.5, 0.9117], ["O", "1b", 0.9158, 0.5, 0.6401]], "relaxed_in": "r²SCAN+U+rVV10 (U = 1 eV on V)", "starting_structure": "a calculated one from the Materials Project"}, "ground_state": {"method": "r²SCAN+U+rVV10", "program": "dft", "energy_above_hull_meV_per_atom": 50, "magnetic_order": "ferromagnetic", "kind_of_order_is_decided_in_this_method": false}, "notes_on_the_results": {"notes": ["Those differ slightly, which adds to the error of any difference between the runs, and can by itself fail a check.", "The conductivity isn't settled, since in 33 of the 71 pairs of displaced supercells the electrons settled with other magnetic moments than the crystal's at rest. The supercells have other k-points and another smearing than the ground state, which can change a metal's moments too.", "The remaining notes are on the crystal's structure and ground state.", "The magnetic order is undecided, since the lowest states are too close to rank with confidence.", "The ground state's Fermi level lies about 0.6 eV above a gap of about 1.5 eV, with 2 electrons between them for every 29 atoms.", "The crystal comes out as a metal with its U, which suits insulators: a U favours moments, and an order of charges or orbitals that would open a gap can be missed."]}, "run_times": {"this_calculation": ["Drawing of randomly displaced supercells: 5 s on 4 vCPUs (Intel Xeon).", "r²SCAN+U+rVV10 single point, 90 runs (spin-polarised): from 81 s (116 atoms, 12 k-points) to 25 min (145 atoms, 18 k-points) on 16 vCPUs, summing to 12 h.", "r²SCAN+U+rVV10 single point, 31 runs (spin-polarised): from 7.9 min (87 atoms, 3×3×3 k-mesh) to 2.1 h (145 atoms, 12 k-points) on 16 vCPUs, summing to 26 h.", "r²SCAN+U+rVV10 single point, 25 runs (spin-polarised): from 8.7 min (116 atoms, 24 k-points) to 56 min (145 atoms, 28 k-points) on 32 vCPUs, summing to 10 h.", "Together these used 944 vCPU-hours."]}}